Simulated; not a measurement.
{"formula": "LiMnPO4", "space_group": "Cmcm", "property": "Bader charges", "method": {"name": "r²SCAN+U (U = 1.7 eV on Mn), with Bader's analysis of the density", "program": "our DFT code", "known_error": "In our tests on over 100 crystals, our DFT code's and VASP's mean charges of an element differed by 0.01 e in the median, and by about 0.3 e at most, in perchlorates, where our DFT code's match a calculation with all the electrons."}, "notes": ["A Bader charge is not an oxidation state: in a salt it's usually smaller, and in an alloy it also counts how the atoms share the space.", "Our own script averages the atoms' charges, and gives any maximum of the density on a bond between two like atoms of a non-metal or metalloid to those atoms.", "The remaining notes are on the crystal's structure and ground state.", "In our tests on oxides of divalent Mn or Ni, the gap in r²SCAN with a U was mostly too narrow, by up to 1.8 eV.", "r²SCAN+U can choose the wrong magnetic order, or give one to a crystal that really has none."], "structure": {"cell": {"a": 5.59, "b": 8.386, "c": 6.227}, "sites": [["Li", "4c", 0, 0.3354, 0.25], ["Mn", "4a", 0, 0, 0], ["P", "4c", 0, 0.6459, 0.25], ["O", "8f", 0, 0.2521, 0.5473], ["O", "8g", 0.2214, 0.5316, 0.25]], "relaxed_in": "r²SCAN+U (U = 1.7 eV on Mn)", "starting_structure": "a calculated one from the Materials Cloud three-dimensional crystals database, as copied in the data set Massive Atomic Diversity"}, "values": {"mean_charges_e": {"Li": 0.91, "Mn": 1.6, "P": 3.86, "O": -1.59}, "mean_basin_volumes_Å3": {"Li": 3.2, "Mn": 9.8, "P": 2.8, "O": 14.3}}, "ground_state": {"method": "r²SCAN+U", "program": "our DFT code", "energy_above_hull_meV_per_atom": 17, "magnetic_order": "antiferromagnetic"}, "notes_on_the_results": {"notes": ["The remaining notes are on the crystal's structure and ground state.", "The crystal lies 17 meV per atom above another structure of this formula, a measured one (COD 9011037) in space group Pnma."]}, "run_times": {"this_property": ["Our DFT code, r²SCAN+U single point with Bader charges (14 atoms, 288 k-points, spin-polarised): 21 s on 16 vCPUs (AMD EPYC)."]}}